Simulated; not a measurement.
{"formula": "Pr3Ru2Ge2", "space_group": "Pbcm", "property": "relaxed structure and formation energy", "method": {"name": "r²SCAN", "program": "our DFT code", "known_error": "On compounds of trivalent lanthanides with 4f in the core in our tests, it missed measured volumes by 1.5% and five formation enthalpies by 0.1 eV per atom on average. Its competing phases and elements may have used any of our builds. Put on one zero, their energies agreed within 0.13 meV per atom in nine of ten, but about one magnetic run in fifty ended in another state."}, "notes": ["A learned potential took the relaxation's first steps, and DFT finished it. No distortion of lower symmetry was looked for, except any that an order of spins or orbitals brings, so the crystal may be unstable against one.", "The hull is built from a list of measured and predicted phases of these elements, in the same method. Most of those were relaxed by a learned potential and then loosely by DFT, which in a few left the potential's cell as it was.", "The states at the Fermi level are averaged over about 0.1 eV.", "A label such as Pr1 counts that element's sites, in the structure's order.", "The formation energy is relative to double hcp Pr, hcp Ru and diamond Ge.", "Our list of phases has no other structure of this formula, so none was compared.", "Pr is calculated as trivalent, with its 4f electrons held in the core, so their moment and levels are left out. Its PAW file is pslibrary's, regenerated with an added f projector that was set by agreement with VASP.", "Holding 4f in the core leaves false steps in formation energy from one lanthanide to the next. The energy above the hull mostly cancels these steps. A frozen 4f shell overstates the lanthanides' contraction."], "structure": {"cell": {"a": 5.781, "b": 7.989, "c": 13.723}, "sites": [["Pr", "4d", 0.1286, 0.2378, 0.25], ["Pr", "8e", 0.3494, 0.5968, 0.0985], ["Ru", "8e", 0.1465, 0.5298, 0.5894], ["Ge", "4c", 0.1108, 0.25, 0], ["Ge", "4d", 0.3597, 0.8896, 0.25]], "relaxed_in": "r²SCAN", "before_relaxation": {"source": "a calculated one from the Materials Project", "space_group": "Pbcm", "cell": {"a": 5.768, "b": 7.982, "c": 13.735}, "sites": [["Pr", "4d", 0.1281, 0.2374, 0.25], ["Pr", "8e", 0.3494, 0.5967, 0.0984], ["Ru", "8e", 0.147, 0.5293, 0.5896], ["Ge", "4c", 0.1103, 0.25, 0], ["Ge", "4d", 0.3606, 0.8889, 0.25]]}}, "values": {"formation_energy_eV_per_atom": -0.641, "energy_above_hull_meV_per_atom": 11, "band_gap_eV": 0.0, "states_at_fermi_level_per_eV_per_atom": 0.36, "unenhanced_sommerfeld_coefficient_mJ_per_K2_per_mol_of_atoms": 0.84, "density_g_per_cm3": 8.07, "volume_Å3_per_atom": 22.63, "magnetic_order_without_4f_moments": "none", "dimensions_of_bonding": 3, "is_polar": false, "nearest_neighbours_Å": {"Ru–Ge": 2.56, "Pr–Ru": 2.88}, "neighbours": {"Pr1": "4 Ru (2 at 3.07 and 2 at 3.29 Å), 5 Ge at 3.07 to 3.43 Å and 6 Pr (2 at 3.64, 2 at 3.77 and 2 at 3.83 Å)", "Pr2": "4 Ru at 2.88 to 3.21 Å, 5 Ge at 3.13 to 3.61 Å and 5 Pr at 3.57 to 3.83 Å", "Ru": "3 Ge (1 at 2.56 and 2 at 2.61 Å), 6 Pr at 2.88 to 3.29 Å and 1 Ru at 3.02 Å", "Ge1": "4 Ru (2 at 2.56 and 2 at 2.61 Å) and 8 Pr at 3.23 to 3.61 Å [distorted icosahedron]", "Ge2": "2 Ru at 2.61 Å (116° apart) and 7 Pr at 3.07 to 3.20 Å"}, "lowest_mixture_of_other_formulas": [{"formula": "PrRuGe", "space_group": "P4/nmm", "share_of_atoms": 0.571, "formation_energy_eV_per_atom": -0.707, "structure_is_from": "the Materials Project"}, {"formula": "Pr5RuGe2", "space_group": "Pnma", "share_of_atoms": 0.381, "formation_energy_eV_per_atom": -0.652, "structure_is_by_analogy": true}, {"formula": "Ru", "share_of_atoms": 0.048}], "energy_above_that_mixture_meV_per_atom": 11}, "notes_on_the_results": {"notes": ["The relaxed crystal is itself among the listed phases, one from the Materials Project, and the Materials Project or the COD lists a sample in its space group.", "No lower state came from starting with parallel spins."]}, "run_times": {"relaxation_and_ground_state": ["The learned potential PET-OMat, first guess at the structure, which DFT may not use (28 atoms): 10 s on 4 vCPUs (Intel Xeon).", "Our DFT code, r²SCAN single point, 5 runs (28 atoms): from 35 s (60 k-points, light settings) to 2.6 min (60 k-points, spin-polarised, light settings) on 4 vCPUs, summing to 6.7 min.", "Our DFT code, r²SCAN relaxation (28 atoms, 60 k-points, 6 steps): 46 s on 16 vCPUs (Intel Xeon).", "Our DFT code, r²SCAN single point with band energies (28 atoms, 105 k-points, bands at 88 k-points): 4 s on one H100 GPU.", "Together these used 40 vCPU-minutes and 4 s of an H100."]}}